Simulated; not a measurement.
{"formula": "Ba2La2Cu2Ti2O11", "space_group": "P4/mmm", "property": "effective masses", "method": {"name": "r²SCAN without spin–orbit coupling or phonons, as the bare bands' conductivity masses, averaged over each edge's carriers at 300 K", "program": "The DFT code and BoltzTraP2 26.3.1", "known_error": "We have no test on magnets, whose masses depend strongly on the functional."}, "notes": ["A carrier's mass is the harmonic mean over directions.", "The distance to the next band is the least at one k-point, among the states within 0.1 eV of the edge.", "The moments are held in their order, which a real crystal may have lost at 300 K. Another order, even of nearly the same energy, can halve or double a heavy mass.", "Values are capped at 50 mₑ. A heavier mass is only rough, and the interpolation's noise can make it far too light.", "The remaining notes are on the crystal's structure and ground state.", "r²SCAN can choose the wrong magnetic order, or give one to a crystal that really has none."], "caution": "Some of these results are doubtful; see the notes after them.", "structure": {"cell": {"a": 3.926, "c": 15.903}, "sites": [["Ba", "2g", 0, 0, 0.2657], ["La", "1a", 0, 0, 0], ["La", "1b", 0, 0, 0.5], ["Cu", "2h", 0.5, 0.5, 0.3898], ["Ti", "2h", 0.5, 0.5, 0.1274], ["O", "1c", 0.5, 0.5, 0], ["O", "2h", 0.5, 0.5, 0.2429], ["O", "4i", 0, 0.5, 0.1152], ["O", "4i", 0, 0.5, 0.4004]], "relaxed_in": "r²SCAN", "starting_structure": "a calculated one from the Materials Project"}, "values": {"electron_mass_mₑ": 0.99, "electron_masses_by_direction_mₑ": {"in the ab plane": 0.67, "along c": 42}, "electron_density_of_states_mass_mₑ": 2.0, "effective_density_of_conduction_states_at_300_K_per_cm3": 7.3e+19, "distance_to_the_next_conduction_band_of_its_spin_eV": 0.0, "hole_mass_mₑ": 0.6, "hole_masses_by_direction_mₑ": {"in the ab plane": 0.4, "along c": "over 50"}, "hole_density_of_states_mass_mₑ": 2.7, "effective_density_of_valence_states_at_300_K_per_cm3": 1.1e+20, "distance_to_the_next_valence_band_of_its_spin_eV": 0.0}, "ground_state": {"method": "r²SCAN", "program": "dft", "energy_above_hull_meV_per_atom": 0, "magnetic_order": "antiferromagnetic"}, "notes_on_the_results": {"notes": ["Two bands of one spin meet at the conduction bottom.", "Holes: 0.40 mₑ in the ab plane and over 3400 along c, with a harmonic mean of 0.60. Their density-of-states mass, with all bands and valleys, is 2.67 mₑ. At the edge's own wavevector, the next band of its spin lies 0.01 eV lower. Among the states within 0.1 eV of the edge, that vertical distance falls to zero.", "The gap of these bands, 0.46 eV, is well under HSE06's, 2.66, but HSE06 can overstate the gaps of such compounds, so either may be the nearer.", "The magnetic cell is twice as large as the crystal's primitive cell. That folds the bands, so the next band can be the same one, brought from another wavevector.", "The remaining notes are on the crystal's structure and ground state.", "Without a U, the gap in r²SCAN of a compound with moments on an open d shell can be several times too narrow."]}, "run_times": {"this_property": ["r²SCAN single point with band energies, 9 runs (38 atoms, 100 k-points, spin-polarised): from 27 s (bands at 1 k-point) to 2.8 min (bands at 235 k-points) on 16 vCPUs (AMD EPYC), summing to 15 min.", "BoltzTraP2, band interpolation and Boltzmann transport (38 atoms, 8 bands, 520 irreducible k-points): 10 s on 4 vCPUs (AMD EPYC).", "Together these used 4.0 vCPU-hours."]}}